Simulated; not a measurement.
{"formula": "Cd7ZnTe8", "space_group": "F-43m", "property": "point defect", "of": {"defect": "In on Cd's site", "site": ["Cd", "4a", 0, 0, 0]}, "method": {"name": "r²SCAN+rVV10 supercell at one k-point, searched from several starting structures in PBEsol, corrected for its size, and set against HSE06's band edges", "program": "VASP 6.6.1, with our DFT code for the band edges and the permittivity, and pydefect 0.10.1 for the correction", "known_error": "Twenty donors' levels were 0.15 eV from measured ones on average, but the seven deeper than 0.1 eV were 0.4 off and the worst 1.4; formation energies were 0.5 eV off for Schottky and Frenkel pairs, nearly all in halides, and a like calculation of neutral oxygen vacancies was 0.8 eV off."}, "notes": ["A DX centre isn't ruled out, since the search has missed that deep state of charge −1 in other such donors. Only the nearest neighbours are listed, so longer bonds may be left out.", "The remaining notes are on the crystal's structure and ground state.", "Without spin–orbit coupling, a narrow gap in r²SCAN+rVV10 of a compound of Sb, Te, Hg or Tl can be too wide as well as too narrow.", "With spin–orbit coupling a gap in r²SCAN+rVV10 is usually too narrow, so it needn't be nearer the real one than the gap without."], "caution": "Some of these results are doubtful; see the notes after them.", "structure": {"cell": {"a": 12.924}, "sites": [["Cd", "4a", 0, 0, 0], ["Cd", "24g", 0.0015, 0.25, 0.25], ["Zn", "4b", 0.5, 0.5, 0.5], ["Te", "16e", 0.3804, 0.3804, 0.3804], ["Te", "16e", 0.8749, 0.8749, 0.8749]], "relaxed_in": "r²SCAN+rVV10", "starting_structure": "an ordered model of a disordered alloy, made by putting other elements into a structure from the Materials Project or the Crystallography Open Database and relaxing it with the learned potential PET-OMat"}, "values": {"host_band_gap_eV": 1.61, "stable_charges": [1, 0], "transition_levels": [{"charges": "+1/0", "above_valence_band_eV": 1.59, "below_conduction_band_eV": 0.01, "kind": "shallow donor"}], "formation_energy_with_fermi_level_at_valence_band_top_eV": {"+1": -0.84, "0": 0.75, "-1": 2.61}, "formation_energy_with_fermi_level_in_mid_gap_eV": -0.04, "growth_for_these_energies": {"favours_the_defect": "most", "chemical_potentials_from_elements_at_0_K_eV": {"In": -0.01, "Cd": -0.16}, "in_equilibrium_with": ["the phases into which the crystal would decompose, in its place", "solid ZnTe from the Materials Project", "solid InTe (structure by analogy)"]}}, "ground_state": {"method": "r²SCAN+rVV10", "program": "our DFT code", "energy_above_hull_meV_per_atom": 7, "magnetic_order": "none"}, "notes_on_the_results": {"notes": ["Charges from +1 to −1 were calculated, in a supercell of 64 atoms whose images lie 12.9 Å apart. There, at one mean-value k-point, away from Γ, VASP relaxed ten defect structures with PBEsol, and then, with r²SCAN+rVV10, the best at each charge that the defect held. A relaxation stops, often at its first step in the second functional, once it is predicted to gain under 4 meV more in the first or 8 meV in the second, and that gain is counted. One that runs out of steps may have up to 50 meV left. The size correction (after Kumagai and Oba) uses a static permittivity of 10.5. Of two sites it is on the one that is lowest at a charge of +1, by 0.04 eV in PBEsol. Its other charges were started only there, and on another site its levels may differ.", "Aligned by the mean electrostatic potential, HSE06's valence-band top lies 0.22 eV below r²SCAN+rVV10's, and its conduction-band bottom 0.20 eV above r²SCAN+rVV10's, whose gap is 1.18 eV with the supercell's settings. These values leave out spin–orbit coupling, which narrows the ground state's gap by 0.26 eV. Unless it is said below, a deep level stays put while those edges move, so its depth changes by that edge's shift.", "The level (+1/0) is shallow: no deeper state of its electron was found by a search that began in PBEsol, and a hydrogen-like model with a calculated band mass of 0.11 free-electron masses binds it by roughly 0.014 eV. No negative state was found to be stable in the gap (though the crossing (+1/−1) lies only 0.12 eV inside the conduction band).", "At a charge of +1, it has 4 Te at 2.78 Å, where Cd had 4 Te at 2.80 Å.", "At a charge of −1 it or the atoms near it can rearrange, but the best such structure that was found misses being stable by 0.26 eV where it comes nearest: it has 3 Te at 3.00 Å and 3 Cd at 3.36 Å, where Cd had 4 Te at 2.80 Å, and lies 1.8 Å off the site.", "These energies put the crystal 7 meV per atom above its competing phases of other formulas, which is within the functional's error, so it is taken as level with them, which narrows the chemical potentials' range or fixes them.", "With the Fermi level less than 0.84 eV above the valence-band top its energy is below zero, so it would form until it had pushed the Fermi level back.", "The remaining notes are on the crystal's structure and ground state.", "The ground state's band edges weren't searched for again with spin–orbit coupling, so its gap with that may be too wide."]}, "run_times": {"this_property": ["Our DFT code, r²SCAN single point, 2 runs (16 atoms): 9 s (16 k-points) and 15 s (4×4×4 k-mesh) on 4 vCPUs (AMD EPYC).", "Our DFT code, r²SCAN single point with band energies, 3 runs (16 atoms): from 8 s (16 k-points, bands at 2 k-points) to 26 s (16 k-points, bands at 22 k-points) on 4 vCPUs (AMD EPYC), summing to 53 s.", "Our DFT code, HSE06 single point (16 atoms, 3×3×3 k-mesh): 67 s on 16 vCPUs (AMD EPYC).", "Our DFT code, r²SCAN DFPT Γ-point phonons, permittivity and Born charges with their ground state (16 atoms, 4×4×4 k-mesh, 4×4×4 k-mesh for the density and further k-points of its own for the field's response): 3.0 min on 16 vCPUs (AMD EPYC).", "pydefect, finite-size charge corrections, 10 runs: 2 s each on 4 vCPUs, summing to 20 s.", "Its runs, timed or not, include those on the perfect crystal, and any on an element, but not those behind its hull of competing phases."]}}